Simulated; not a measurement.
{"formula": "LaNiAuSn2", "space_group": "P4/nmm", "property": "plasma frequency and Fermi velocity", "method": {"name": "r²SCAN", "program": "The DFT code and BoltzTraP2 26.3.1", "known_error": "In our tests on 28 metals, its plasma frequencies missed the measured ones by 13% in the median and were mostly too high, most of all in the magnets Fe and FeSn, at 1.7 and 2.6 times the measured."}, "notes": ["BoltzTraP2 interpolated the bands from 424 irreducible k-points. The sums over the Fermi surface are at 300 K, without spin–orbit coupling. The plasma frequency is Drude's, unscreened. All electrons are taken to have one mean free path λ, which isn't calculated. Correlations that make electrons heavier are left out."], "values": {"plasma_frequency_eV": 4.67, "rms_fermi_velocity_1e5_m_per_s": 7.05, "resistivity_times_mean_free_path_1e-16_ohm_m2": 16.5, "lowest_plasma_frequency_eV": 3.85, "highest_plasma_frequency_eV": 5.04, "resistivity_times_mean_free_path_along_best_axis_1e-16_ohm_m2": 14.1, "resistivity_times_mean_free_path_along_worst_axis_1e-16_ohm_m2": 25.3}, "structure": {"origin_choice": 2, "cell": {"a": 4.586, "c": 10.45}, "sites": [["La", "2c", 0.25, 0.25, 0.2518], ["Ni", "2c", 0.25, 0.25, 0.611], ["Au", "2a", 0.75, 0.25, 0], ["Sn", "2b", 0.75, 0.25, 0.5], ["Sn", "2c", 0.25, 0.25, 0.8481]], "relaxed_in": "r²SCAN", "starting_structure": "a calculated one from the Open Quantum Materials Database"}, "ground_state": {"method": "r²SCAN", "program": "dft", "energy_above_hull_meV_per_atom": 0, "magnetic_order": "none"}, "notes_on_the_results": {"notes": ["The plasma frequency is 5.04 eV in the ab plane and 3.85 along c, with a root mean square of 4.67. On their own k-mesh, these sums have 0.37 states per eV and atom at the Fermi level.", "The resistivity times λ is 14.1 × 10⁻¹⁶ Ω m² in the ab plane and 25.3 along c, with a harmonic mean of 16.5.", "The remaining notes are on the crystal's structure and ground state.", "The crystal's relaxation began in space group P2_1/m with 10 atoms in the primitive cell, and ended within 0.03 Å of the higher symmetry of space group P4/nmm."]}, "run_times": {"this_property": ["r²SCAN single point with band energies, 5 runs (10 atoms, 196 k-points): from 11 s (bands at 72 k-points) to 36 s (bands at 320 k-points) on 16 vCPUs (AMD EPYC), summing to 1.7 min.", "BoltzTraP2, band interpolation and Boltzmann transport, 3 runs (10 atoms, 5 bands): from 5 s (424 irreducible k-points) to 6 s (180 irreducible k-points) on 4 vCPUs, summing to 17 s.", "Together these used 28 vCPU-minutes."]}}